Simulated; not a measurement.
{"material": "amorphous Si₅₉Ge₄₁ oxide", "family": "silicate glasses and oxynitrides", "design": {"base": "Si", "second": "Ge", "second_percent": 41, "third": null, "third_percent": 0, "fourth": null, "fourth_percent": 0, "nitrogen": 0}, "nominal_atomic_percent": {"Ge": 13.67, "O": 66.67, "Si": 19.67}, "method": "One cell of this glass, which learned potentials quenched from the melt and DFT then relaxed. One cell's values scatter about the glass's. Springs kept the hot anions from pairing. So fast a quench leaves more disorder than a real glass has, and the composition may really crystallise or unmix. VASP then calculated the cells in r²SCAN+rVV10 at one k-point, without spin. A cell counts as relaxed if no force is over 0.15 eV/Å. A learned potential proposes how the ions follow a strain or a field, and directions in which it slides are pinned. That can leave one cell's modulus a fifth too high. The moduli are Voigt's averages, an upper bound. Neighbours are counted within 1.32 times the cation's usual distance to its three nearest anions, and their means are over the cations. The mean bond length averages each kind of bond's median. The formation energy is from the elements' crystals and molecules, whose runs had their own cutoff and k-meshes, with no correction. The electrons' responses are plain r²SCAN's. The spectrum is of independent electrons on a finer mesh, with the empty bands raised by HSE06's shift. Tauc's line is fitted where α is 30,000 to 200,000 per cm, and no gap is given where it ends well below the cells' lowest transitions. The index is at 633 nm, from ε∞ in a finite field, with that spectrum's dispersion.", "check_against_measurements": {"summary": "Against measurements on dense films and bulk glasses of oxides and oxynitrides, this method's mean error, and its root-mean-square error in a change, were: density 1% low and 5% (45 cases); Young's modulus 18% low and 21% (29 cases); index 1% high and 3% (34 cases); dielectric constant κ 3% low and 37% (76 cases); Tauc gap 13% low and 23% (31 cases, and 1 with no value). Over amorphous materials of all sorts, they were 1% high and 2% for 50 bond lengths, and 1% high and 13% for 53 coordination numbers. No formation energy or thermal conductivity was compared.", "properties": {"density": {"bar": "met", "least_change_taken_as_resolved": "12%"}, "Young's modulus": {"bar": "missed, with an error in a change of 21% (23% among films), against a bar of 11% and 64% for predicting no change", "least_change_taken_as_resolved": "26%"}, "refractive index": {"bar": "missed, with an error in a change of 4.1% among films, against a bar of 3.5% and 19% for predicting no change", "least_change_taken_as_resolved": "7%"}, "dielectric constant κ": {"bar": "missed, with an error in a change of 37% (45% among films), against a bar of 15% and 90% for predicting no change", "least_change_taken_as_resolved": "57%"}, "Tauc gap": {"bar": "missed, with an error in a change of 23%, against a bar of 9% and 39% for predicting no change", "least_change_taken_as_resolved": "26%"}, "mean bond length": {"bar": "missed, with an error in a change of 2.7% among films, against a bar of 2% and 22% for predicting no change", "least_change_taken_as_resolved": "4%"}, "mean coordination number": {"bar": "missed, with an error in a change of 13% (15% among films), against a bar of 10% and 69% for predicting no change", "least_change_taken_as_resolved": "17%"}}}, "atoms_in_the_cell": {"Ge": 14, "O": 68, "Si": 20}, "density_g_per_cm3": 2.647, "youngs_modulus_gpa": 44.757, "mean_coordination": 4.0, "mean_bond_length_angstrom": 1.677, "formation_energy_ev_per_atom": -2.408, "bulk_modulus_gpa": 27.315, "shear_modulus_gpa": 18.24, "failures": [], "structure_from_the_learned_potential": {"cubic_cell_side_angstrom": 11.902, "positions_angstrom": {"Ge": [[11.134, 4.182, 10.261], [4.207, 2.578, 3.641], [9.363, 11.546, 11.879], [7.187, 0.798, 10.041], [0.902, 6.88, 2.734], [7.691, 5.566, 4.049], [3.49, 6.75, 6.857], [2.146, 1.366, 6.551], [10.631, 5.82, 3.481], [4.566, 3.82, 11.79], [11.077, 10.346, 6.869], [11.409, 10.137, 9.899], [11.4, 3.071, 4.571], [7.849, 2.462, 4.554]], "O": [[1.554, 7.097, 11.077], [1.906, 7.362, 7.345], [10.304, 10.21, 11.252], [10.703, 10.948, 8.496], [2.726, 9.628, 3.544], [7.849, 11.399, 11.011], [0.936, 10.821, 10.631], [7.209, 8.868, 5.687], [0.926, 8.511, 2.134], [2.876, 5.509, 5.795], [4.09, 7.21, 10.428], [3.907, 2.32, 11.257], [0.702, 4.299, 11.285], [5.031, 4.75, 10.394], [8.435, 2.905, 1.29], [9.123, 6.574, 3.923], [7.66, 2.33, 10.733], [0.362, 10.813, 3.49], [10.354, 4.071, 3.61], [7.376, 5.107, 2.391], [2.902, 9.249, 11.726], [3.492, 0.426, 7.043], [0.831, 9.715, 7.009], [8.358, 11.197, 6.447], [8.86, 1.193, 3.835], [6.438, 6.506, 4.78], [2.751, 2.954, 6.12], [11.454, 6.046, 1.909], [7.565, 1.872, 6.139], [2.529, 5.219, 9.638], [3.234, 11.776, 11.152], [5.46, 0.693, 9.81], [4.458, 1.329, 2.462], [8.068, 4.148, 5.018], [11.608, 1.527, 3.802], [11.176, 11.67, 5.741], [4.49, 11.032, 4.857], [5.932, 0.011, 6.822], [4.79, 1.75, 5.087], [4.465, 5.986, 8.094], [0.025, 6.748, 4.29], [6.687, 2.694, 3.239], [0.842, 1.605, 7.671], [10.836, 2.803, 6.232], [11.869, 8.588, 9.146], [6.86, 0.007, 2.666], [9.268, 11.385, 1.71], [1.723, 0.535, 5.074], [2.586, 3.134, 3.003], [9.934, 1.299, 11.632], [8.595, 10.41, 4.005], [2.411, 5.995, 2.809], [5.565, 0.412, 0.391], [4.667, 10.644, 2.212], [9.89, 9.248, 6.134], [11.662, 5.746, 9.591], [4.649, 7.866, 6.179], [7.907, 0.79, 8.476], [5.277, 8.735, 3.861], [4.618, 4.324, 3.342], [0.873, 4.136, 4.726], [2.504, 8.919, 9.21], [3.444, 4.691, 0.892], [1.71, 10.916, 1.316], [0.858, 4.252, 7.32], [10.972, 3.053, 8.931], [9.72, 3.948, 11.208], [5.974, 3.486, 0.81]], "Si": [[1.295, 8.638, 8.15], [1.184, 5.646, 10.442], [8.946, 2.605, 11.683], [4.51, 0.828, 11.129], [7.101, 3.585, 1.918], [8.417, 11.715, 3.048], [11.794, 2.947, 7.554], [8.488, 9.874, 5.536], [2.765, 8.115, 10.615], [4.055, 5.784, 9.639], [3.187, 4.599, 2.507], [5.421, 0.143, 1.967], [4.662, 0.33, 5.909], [5.926, 7.995, 5.15], [1.843, 4.297, 6.016], [0.248, 0.158, 4.508], [1.444, 9.975, 2.613], [2.169, 10.702, 11.677], [4.29, 9.993, 3.639], [7.451, 0.5, 6.975]]}}, "structure_relaxed_by_dft": {"cubic_cell_side_angstrom": 11.871, "positions_angstrom": {"Ge": [[11.107, 4.166, 10.241], [4.2, 2.575, 3.651], [9.339, 11.512, 11.859], [7.158, 0.788, 10.033], [0.898, 6.87, 2.72], [7.665, 5.553, 4.051], [3.48, 6.733, 6.828], [2.144, 1.35, 6.518], [10.595, 5.813, 3.472], [4.555, 3.819, 11.764], [11.048, 10.33, 6.84], [11.372, 10.104, 9.867], [11.36, 3.058, 4.536], [7.829, 2.459, 4.576]], "O": [[1.555, 7.08, 11.059], [1.896, 7.334, 7.325], [10.271, 10.171, 11.225], [10.676, 10.93, 8.469], [2.714, 9.607, 3.529], [7.807, 11.359, 11.02], [0.928, 10.796, 10.597], [7.188, 8.842, 5.676], [0.914, 8.495, 2.102], [2.873, 5.494, 5.762], [4.088, 7.196, 10.402], [3.875, 2.333, 11.214], [0.71, 4.283, 11.265], [5.039, 4.742, 10.367], [8.412, 2.866, 1.3], [9.09, 6.575, 3.923], [7.624, 2.33, 10.712], [0.336, 10.766, 3.482], [10.292, 4.064, 3.601], [7.37, 5.086, 2.389], [2.892, 9.235, 11.706], [3.486, 0.402, 7.022], [0.838, 9.701, 6.986], [8.364, 11.155, 6.44], [8.843, 1.188, 3.856], [6.4, 6.481, 4.779], [2.741, 2.938, 6.063], [11.425, 6.02, 1.896], [7.568, 1.866, 6.165], [2.53, 5.209, 9.609], [3.22, 11.752, 11.112], [5.432, 0.704, 9.767], [4.441, 1.323, 2.471], [8.031, 4.149, 5.043], [11.576, 1.521, 3.752], [11.139, 11.665, 5.722], [4.502, 10.995, 4.833], [5.938, 11.857, 6.812], [4.802, 1.741, 5.092], [4.463, 5.971, 8.06], [0.021, 6.752, 4.28], [6.663, 2.687, 3.257], [0.842, 1.584, 7.644], [10.806, 2.785, 6.203], [11.829, 8.552, 9.116], [6.852, 0.021, 2.648], [9.274, 11.37, 1.721], [1.72, 0.526, 5.034], [2.579, 3.128, 3.004], [9.912, 1.294, 11.579], [8.567, 10.374, 3.99], [2.412, 5.998, 2.811], [5.548, 0.451, 0.38], [4.664, 10.614, 2.183], [9.885, 9.206, 6.103], [11.63, 5.732, 9.566], [4.625, 7.87, 6.161], [7.911, 0.751, 8.485], [5.263, 8.699, 3.831], [4.611, 4.325, 3.354], [0.852, 4.145, 4.691], [2.495, 8.899, 9.186], [3.433, 4.694, 0.894], [1.695, 10.911, 1.316], [0.864, 4.229, 7.293], [10.945, 3.037, 8.911], [9.687, 3.945, 11.185], [5.95, 3.464, 0.826]], "Si": [[1.288, 8.615, 8.123], [1.183, 5.631, 10.417], [8.92, 2.597, 11.655], [4.485, 0.844, 11.086], [7.085, 3.562, 1.927], [8.403, 11.692, 3.049], [11.761, 2.926, 7.529], [8.477, 9.834, 5.52], [2.763, 8.1, 10.593], [4.06, 5.771, 9.608], [3.181, 4.596, 2.512], [5.412, 0.153, 1.953], [4.671, 0.315, 5.9], [5.904, 7.978, 5.135], [1.833, 4.285, 5.977], [0.238, 0.159, 4.477], [1.427, 9.952, 2.599], [2.155, 10.688, 11.649], [4.283, 9.964, 3.611], [7.455, 0.482, 6.979]]}}, "run_times": ["melt and quench on the learned potential PET-MAD-S 1.6 (with VASP's single points, to correct its pressure), 6 runs (99 to 102 atoms): 6,963 to 11,593 s each on 4 vCPUs (AMD EPYC).", "r²SCAN+rVV10 relaxation in VASP, 6 runs (99 to 102 atoms): 659 to 1,186 s each on 16 vCPUs (AMD EPYC, Intel Xeon).", "r²SCAN response to a field in VASP, 4 runs (102 atoms): 1,620 to 4,015 s each on 16 vCPUs (AMD EPYC, Intel Xeon).", "r²SCAN response to a field in VASP (again, by damped steps, as the Born charges had missed their sum rule), 3 runs (102 atoms): 2,499 to 10,231 s each on 16 vCPUs (AMD EPYC).", "r²SCAN+rVV10 force constants in VASP, 4 runs (102 atoms): 1,161 to 5,220 s each on 16 vCPUs (AMD EPYC).", "r²SCAN+rVV10 elastic constants in VASP, 6 runs (99 to 102 atoms): 2,030 to 4,951 s each on 16 vCPUs (AMD EPYC).", "HSE06 levels in VASP, 4 runs (102 atoms): 236 to 367 s each on 16 vCPUs (AMD EPYC, Intel Xeon).", "r²SCAN optical spectrum in VASP, 4 runs (102 atoms): 607 to 1,151 s each on 16 vCPUs (AMD EPYC, Intel Xeon)."]}